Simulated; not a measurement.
{"formula": "CuInS2", "space_group": "I-42d", "property": "relaxed structure and ground state", "method": {"name": "PBE+D3", "program": "dft", "in_general": "The crystal is relaxed with density functional theory in a plane-wave PAW code, using PBE+D3, with spin. That is PBE, a GGA functional, with the D3(BJ) correction for dispersion forces. DFT starts from a learned potential's guess (PET-MAD or PET-OMat) where that lies near the starting structure, and from the starting structure too where the guess goes far. A few collinear magnetic orders are tried wherever a moment survives, and the relaxation keeps the starting symmetry unless such an order lowers it. All this is at 0 K, for perfectly ordered crystals, without zero-point energy, spin–orbit coupling or a Hubbard U."}, "values": {"volume_Å3_per_atom": 21.02, "density_g_per_cm3": 4.79, "formation_energy_eV_per_atom": -0.488, "band_gap_eV": 0.0, "magnetic_order": "none"}, "structure": {"cell": {"a": 5.505, "c": 11.096}, "sites": [["Cu", "4a", 0, 0, 0], ["In", "4b", 0, 0, 0.5], ["S", "8d", 0.2185, 0.25, 0.125]], "relaxed_in": "PBE+D3", "starting_structure": "a measured one from the Crystallography Open Database", "before_relaxation": {"space_group": "I-42d", "cell": {"a": 5.523, "c": 11.12}, "sites": [["Cu", "4a", 0, 0, 0], ["In", "4b", 0, 0, 0.5], ["S", "8d", 0.214, 0.25, 0.125]]}}, "measured": ["Measured at an unlisted temperature: a = 5.523 Å and c = 11.120 Å (Brandt et al., Solid State Communications, 1973; COD 9009929). The relaxed volume is 0.9% smaller. In the measured cell, the relaxed fractional coordinates put every atom within 0.03 Å of its measured place."], "notes_on_the_results": {"notes": ["Relaxed CuInS₂: space group I-42d, 8 atoms in the primitive cell, 21.02 Å³ per atom, 4.79 g/cm³", "Neighbours: Cu has 4 S at 2.29 Å [CuS₄ tetrahedron]. In has 4 S at 2.49 Å [InS₄ tetrahedron]. S has 2 Cu at 2.29 Å and 2 In at 2.49 Å. The shortest Cu–In distance is 3.89 Å, Cu–Cu 3.91 Å and In–In 3.91 Å.", "Formation energy: −0.488 eV per atom, from fcc Cu (space group Fm-3m), fcc In (space group Fm-3m, not its usual form) and orthorhombic S₈ (space group Fddd).", "Magnetism: no moments. No lower state came from starting with parallel spins.", "Band gap (PBE+D3): none, or under 0.05 eV, as the valence and conduction bands touch or nearly do. The density of states at the Fermi level, averaged over about 0.1 eV, is under 0.02 per eV per atom."]}, "run_times": {"this_calculation": ["PBE+D3 single point, 5 runs (8 atoms): from 5 s (200 k-points, light settings) to 23 s (200 k-points, spin-polarised, light settings) on 4 vCPUs (Intel Xeon), summing to 65 s.", "PBE+D3 relaxation (8 atoms, 245 k-points, 5 steps): 23 s on 4 vCPUs (AMD EPYC).", "PBE+D3 single point with band energies, 2 runs (8 atoms, 245 k-points): 4 s (bands at 3 k-points) and 12 s (bands at 114 k-points) on 4 vCPUs (AMD EPYC).", "PBE+D3 single point with band energies (8 atoms, 245 k-points, bands at 399 k-points): 11 s on 16 vCPUs (AMD EPYC).", "s-dftd3, D3 dispersion energies at several volumes (8 atoms): 1 s on 4 vCPUs (AMD EPYC).", "Together these used 9.9 vCPU-minutes."]}}